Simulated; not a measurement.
{"property": "XPS core-level shifts at a defect", "host": "zinc-blende InP", "formula": "InP", "space_group": "F-43m", "defect": "Mg on a site of In next to P on a site of In", "symbol": "Mg_In–P_In(-1)", "charge": -1, "series": ["Core-level shifts of Mg in zinc-blende InP", "Core-level shifts of the host's atoms around a guest on a site of In next to P on a site of In in zinc-blende InP"], "method": "Every value is calculated by DFT, and not measured, in the plane-wave PAW program VASP 6.6.1. The cell has 216 sites, on a lattice from r²SCAN in our DFT code, with one mean-value k-point, a cutoff of 320 eV and the PAW files In, Mg_GW and P_GW. The start is the lowest state of this charge in an earlier search of many sites, shapes and spins, in r²SCAN and HSE06. Its relaxation is in the meta-GGA r²SCAN, as a closed shell. That state's bonds, charges and core levels are used to choose at most three atoms, within 5.5 Å of the defect. On that structure, r²SCAN, the screened hybrid HSE06 and the GGA PBEsol give each one's binding energy as the difference of two total energies (ΔSCF), without and with a whole core hole. Its electron leaves the cell, the valence electrons relax, and the atoms and the other core electrons are held. The hole has no spin, and there is no spin–orbit coupling. Such an energy holds a constant of the PAW file, so only its shift is given, from a reference in the same supercell. Our own code aligns each cell with the perfect one by its far atoms' core levels, and takes out the potential of a charged defect's images, as Kumagai and Oba's point charges (Phys. Rev. B 89, 195205) in the crystal's calculated static permittivity. Bader charges are from critic2, with the smooth valence density summed in the whole density's basins, so they can differ from all-electron ones. The warm-ups start from neutral atoms' density, which in a charged cell draws a harmless warning from VASP's mixer (BRMIX).", "definitions": "A positive shift is to a higher binding energy. It's that between two peaks of one sample, with one Fermi level, in the limit of few defects. A defect that moves the Fermi level also moves all the peaks together, which isn't counted. A charged defect's own potential is counted, with no screening by free carriers or by a nearby defect of the other sign. The initial-state part is from the Kohn–Sham core level in the ground state, and the screening part is the rest, which is negative where the electrons screen the hole better than at the reference. The final state is the one that an SCF with a closed shell reached, and there are no satellites, widths or intensities. Few atoms lie beside a dilute defect, so a shift doesn't show that its peak could be seen. A small v is a vacancy.", "lab_check": "This method missed its lab check, whose mark was a mean miss of 25%. On 36 shifts of a host's atom with one or two known bonds changed, r²SCAN's mean miss was 0.63 eV, or 56% of the measured shifts' mean size (59% in HSE06 and 52% in PBEsol). Of the 34 that were measured at 0.3 eV or more, it gave 33 the right sign and 1 almost no shift, but it gave the smaller shift of Si–H in silicon the wrong sign. All are lines of O, C, Si, Ge or As, so no metal's line was checked, and none was measured at a lone defect in a bulk crystal. They are of the same bond at a surface, at an interface or in a film, where its strain, screening and charge differ. Our shift was too large in 13 of the 14 where our defect was charged (mostly O–H), and too small in 15 of the 22 where it was neutral. On 6 shifts between two forms of a guest, mostly in heavily doped or implanted samples, r²SCAN's mean miss was 2.55 eV (89%), with every sign right. Most of that miss is from two shifts in SiO₂ between forms of opposite charge, which it made about 2.5 times too large.", "known_error": "In our tests in r²SCAN, a cell about twice as large moved 35 shifts at 16 charged defects by a mean 0.02 eV (1.5% of their mean size) and at most 0.08, and 12 shifts at 6 neutral ones by a mean 0.04 eV (6%) and at most 0.15, at a deep defect in silicon. A cutoff of 600 eV with harder PAW files for the light elements moved 20 shifts by a mean 0.01 eV (0.7%). Like atoms' core levels in the perfect cells differ by up to 0.04 eV, and mostly by under 0.01, so a shift of under 0.1 eV means little. Searching 61 defects again, with three times the random moves, found a lower state at 7 of their 183 stable charges (4%).", "notes": ["With one k-point, atoms that should be alike beside a deep defect in silicon can differ in their places and shifts, and the most shifted of them is the one given. This host's narrow gap probably gives it the same error.", "In our test on one pair of gas molecules, the frozen core of this PAW file for Mg made the Mg 2p shift 13% larger than all-electron ΔSCF's in PySCF.", "In our tests on a few gas molecules, the frozen core of this PAW file for P made P 2p shifts about 8% larger than all-electron ΔSCF's in PySCF."], "lines": [{"line": "Mg 2p", "atom": "Mg2", "which": "the defect's own Mg", "neighbours_in_r²SCAN": "4 P at 2.49 to 2.59 Å", "Bader_charge_in_r²SCAN_e": 1.55, "against": "the line of Mg_In(-1) in the same crystal", "shift_eV": {"r²SCAN": 0.27, "HSE06": 0.28, "PBEsol": 0.25}, "agreement_between_methods": "The three methods agree on the sign. They span 0.03 eV, or 11% of their mean size.", "parts_in_r²SCAN_eV": {"initial_state": 0.29, "screening": -0.02}, "alignment_and_images_included_in_r²SCAN_eV": -0.01, "reference_sites_in_r²SCAN": [{"neighbours": "4 P at 2.51 Å", "Bader_charge_e": 1.55}]}, {"line": "P 2p", "atom": "P1", "which": "part of the defect itself, on no site of P's own or sharing one", "neighbours_in_r²SCAN": "3 P at 2.21 to 2.26 Å", "Bader_charge_in_r²SCAN_e": -0.02, "against": "the line of P in the perfect crystal", "shift_eV": {"r²SCAN": 1.41, "HSE06": 1.41, "PBEsol": 1.24}, "agreement_between_methods": "The three methods agree on the sign. They span 0.17 eV, or 13% of their mean size.", "parts_in_r²SCAN_eV": {"initial_state": 1.23, "screening": 0.18}, "alignment_and_images_included_in_r²SCAN_eV": -0.2, "reference_sites_in_r²SCAN": [{"neighbours": "4 In at 2.56 Å", "Bader_charge_e": -0.82}]}, {"line": "P 2p", "atom": "P6", "which": "of the P at and around the defect, the one with the largest negative initial-state shift, which is on or near a site of its own, 2.3 Å from the nearest part of the defect", "neighbours_in_r²SCAN": "3 In at 2.52 to 2.53 Å", "Bader_charge_in_r²SCAN_e": -0.75, "against": "the line of P in the perfect crystal", "shift_eV": {"r²SCAN": -0.84, "HSE06": -0.86, "PBEsol": -0.76}, "agreement_between_methods": "The three methods agree on the sign. They span 0.10 eV, or 12% of their mean size.", "parts_in_r²SCAN_eV": {"initial_state": -0.83, "screening": -0.01}, "alignment_and_images_included_in_r²SCAN_eV": -0.2, "reference_sites_in_r²SCAN": [{"neighbours": "4 In at 2.56 Å", "Bader_charge_e": -0.82}]}], "structure_in_r²SCAN": {"shape": "One P lies between the sites, with 3 P at 2.21 to 2.26 Å. One Mg lies on a 4-fold site of In, with 4 P at 2.49 to 2.59 Å. A 4-fold site of In is empty, 1.35 Å from the P and 4.07 Å from the Mg. Those two atoms are 4.31 Å apart.", "largest_force_eV_per_Å": 0.03, "triplet_above_the_closed_shell_at_this_structure_and_k_point_eV": 1.55, "nearest_and_most_shifted_atoms": {"columns": "atom, x, y and z (Å from the defect's middle), Bader charge (e), and initial-state shift (eV; In 3d, Mg 2p and P 2p) from its own site in the perfect crystal, or for one of the defect's own atoms from its reference. The initial-state shifts of In are rough here, with the d shell frozen, which has moved them by up to 0.6 eV, or more than their size", "rows": ["P1 -0.545 -1.479 0.450 -0.02 +1.23", "Mg2 0.297 2.180 -1.661 +1.55 +0.29", "P3 -1.083 0.579 -0.156 -0.75 +0.04", "P4 -1.154 -2.099 2.519 -0.58 +0.42", "P5 1.540 -2.075 -0.170 -0.58 +0.36", "P6 1.565 0.620 2.515 -0.75 -0.83", "P7 1.674 0.805 -3.210 -1.05 -0.66", "P8 1.716 3.677 -0.259 -1.07 -0.76", "P9 -1.170 3.634 -3.129 -1.05 -0.58", "In10 -2.703 -0.691 -1.741 +0.82 -0.22", "In11 -2.732 -3.679 1.193 +0.83 -0.16", "In12 0.233 -3.660 -1.760 +0.83 -0.19", "P13 -4.202 -2.190 -0.286 -0.82 -0.20", "P14 -1.242 -5.153 -0.282 -0.82 -0.18", "P15 -1.239 -2.178 -3.243 -0.82 -0.25", "In16 3.124 -0.606 -1.701 +0.82 -0.07", "In17 0.385 2.193 4.091 +0.80 -0.44", "In18 3.113 2.231 1.319 +0.80 -0.53"]}, "references": {"Mg_In(-1)": "One Mg lies on a 4-fold site of In, with 4 P at 2.51 Å."}, "primitive_cell_Å": ["2.9534 -2.9534 0.0000", "-2.9534 0.0000 -2.9533", "2.9534 2.9534 0.0000"], "supercell_matrix": [[-3, -6, -3], [-3, 0, 3], [-3, 0, -3]], "nearest_image_Å": 17.7}, "run_times": ["r²SCAN relaxation in VASP, with core levels and a triplet's single point, 2 runs (216 atoms): 1,420 to 1,568 s each on 16 vCPUs (AMD EPYC).", "r²SCAN relaxation of the perfect cell in VASP, with core levels (216 atoms): 286 s on 16 vCPUs (Intel Xeon).", "r²SCAN single point in VASP, and its Bader charges in critic2, 3 runs (216 atoms): 356 to 519 s each on 16 vCPUs (AMD EPYC, Intel Xeon).", "r²SCAN single points without a core hole and with each, in VASP, from a semilocal warm-up, 3 runs (216 atoms): 763 to 1,324 s each on 16 vCPUs (AMD EPYC, Intel Xeon).", "HSE06 single point without a core hole, in VASP, from a semilocal warm-up, 3 runs (216 atoms): 1,389 to 2,251 s each on 16 vCPUs (AMD EPYC).", "HSE06 single point with a core hole, in VASP, from a semilocal warm-up, 5 runs (216 atoms): 1,518 to 2,738 s each on 16 vCPUs (AMD EPYC, Intel Xeon).", "PBEsol single points without a core hole and with each, in VASP, from a semilocal warm-up, 3 runs (216 atoms): 291 to 1,119 s each on 16 vCPUs (AMD EPYC, Intel Xeon).", "PBEsol single point without a core hole, in VASP, from a semilocal warm-up (216 atoms): 126 s on 16 vCPUs (Intel Xeon)."]}